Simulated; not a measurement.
{"formula": "AlTaO4", "space_group": "I4_1md", "property": "point defect", "of": {"defect": "Ta on Al's site"}, "method": {"name": "r²SCAN supercell at one k-point, searched from several starting structures in PBEsol, relaxed in VASP, given its energies by single points in our DFT code, corrected for its size, and set against HSE06's band edges", "program": "VASP 6.6.1 for the supercells' structures, with our DFT code for their energies, our DFT code for the band edges and the permittivity, and pydefect 0.10.1 for the correction", "known_error": "This sort of defect wasn't checked systematically, but donors' levels deeper than 0.1 eV were 0.4 eV from measured ones on average, and anion vacancies' 0.6 eV; formation energies were 0.5 eV off for Schottky and Frenkel pairs, nearly all in halides, and a like calculation of neutral oxygen vacancies was 0.8 eV off. All those tests but the oxygen vacancies' had VASP's energies for the supercells, and not our DFT code's. The cells weren't relaxed again in our DFT code, which would usually change the energies only slightly. A capture's relaxation and emission peak are more sensitive to that."}, "notes": ["Charges from +2 to −2 were calculated, in a supercell of 96 atoms whose images lie 10.9 Å apart. There, at one mean-value k-point, away from Γ, VASP relaxed 18 defect structures with PBEsol, and then, with r²SCAN, the best at each charge that the defect held. A relaxation stops, often at its first step in the second functional, once it is predicted to gain under 4 meV more in the first or 8 meV in the second, and that gain is counted. One that runs out of steps may have up to 50 meV left. The size correction (after Kumagai and Oba) uses a static permittivity of 18 to 35 by axis.", "The remaining notes are on the crystal's structure and ground state.", "In a wide-gap oxide of Ti, V, Nb, Ta, Mo or W, the gap in r²SCAN is typically 0 to 15% below the measured edge of absorption, by our tests."], "caution": "Some of these results are doubtful; see the notes after them.", "values": {"host_band_gap_eV": 4.28, "stable_charges": [2, 1, 0, -1, -2], "transition_levels": [{"charges": "+2/+1", "above_valence_band_eV": 3.41, "below_conduction_band_eV": 0.86}, {"charges": "+1/0", "above_valence_band_eV": 3.59, "below_conduction_band_eV": 0.68}, {"charges": "0/-1", "above_valence_band_eV": 3.92, "below_conduction_band_eV": 0.36}, {"charges": "-1/-2", "above_valence_band_eV": 4.08, "below_conduction_band_eV": 0.19}], "formation_energy_with_fermi_level_at_valence_band_top_eV": {"+2": -6.6, "+1": -3.19, "0": 0.4, "-1": 4.32, "-2": 8.4}, "formation_energy_with_fermi_level_in_mid_gap_eV": -2.33, "growth_for_these_energies": {"favours_the_defect": "most", "chemical_potentials_from_elements_at_0_K_eV": {"Ta": -0.23, "Al": -1.92}, "in_equilibrium_with": ["the phases into which the crystal would decompose, in its place", "solid Al₂O₃ from the Materials Project", "solid Ta₂O₅ (structure by analogy)", "solid Al₂Ta₆O₁₁ from our own calculations"]}, "opposite_growth": {"chemical_potentials_from_elements_at_0_K_eV": {"Ta": -8.07, "Al": -6.62}, "in_equilibrium_with": ["the phases into which the crystal would decompose, in its place", "O₂ gas at 1000 K and 1 bar", "solid Al₂O₃ from the Materials Project", "solid Ta₂O₅ (structure by analogy)"], "adds_to_formation_energy_eV": 3.13}, "unpaired_electrons": {"+2": 0, "+1": 1, "0": 0, "-1": 1, "-2": 0}, "capture_of_a_carrier": {"charge_before": 1, "captures": "hole", "zero_phonon_line_eV": 3.41, "relaxation_energy_eV": null, "mean_phonon_energy_meV": null, "huang_rhys_factor": null, "classical_barrier_to_nonradiative_capture_eV": null, "emission_peak_if_radiative_eV": null, "emission_width_at_300_K_eV": null}}, "structure": {"cell": {"a": 6.468, "c": 5.914}, "sites": [["Al", "4a", 0, 0, 0], ["Ta", "4a", 0, 0, 0.4895], ["O", "8b", 0, 0.1941, 0.7623], ["O", "8b", 0, 0.1997, 0.2486]], "relaxed_in": "r²SCAN", "starting_structure": "a calculated one from the Alexandria database"}, "ground_state": {"method": "r²SCAN", "program": "our DFT code", "energy_above_hull_meV_per_atom": 42, "magnetic_order": "none"}, "notes_on_the_results": {"notes": ["Aligned by the mean electrostatic potential, HSE06's valence-band top lies 0.77 eV below r²SCAN's, and its conduction-band bottom 0.31 eV above r²SCAN's, whose gap is 3.19 eV with the supercell's settings. These values leave out spin–orbit coupling, which narrows the ground state's gap by 0.03 eV. Unless it is said below, a deep level stays put while those edges move, so its depth changes by that edge's shift.", "The formation energies and levels are from single points in our DFT code with r²SCAN, at the same k-point, on the structures that VASP relaxed: the perfect cell's and the defect's at charges of +2, +1, 0, −1 and −2. The elements' energies are our DFT code's too, as the chemical potentials are. The structures, the spins, the orbitals that decide which states count and the relaxation that follows a capture are VASP's. So are r²SCAN's own gap and band edges above, and the energy by which the perfect crystal traps a carrier, which therefore compares only roughly with the energies here.", "At a charge of +2, it has 6 O at 1.95 to 1.99 Å, where Al had 6 O at 1.88 to 1.96 Å. At a charge of +1, with one unpaired electron and 84% of the atoms' spin on two Ta, it has 6 O at 1.98 to 2.02 Å, where Al had 6 O at 1.88 to 1.96 Å. At a charge of 0, it has 6 O at 2.00 to 2.11 Å, where Al had 6 O at 1.88 to 1.96 Å. At a charge of −1, with one unpaired electron and 80% of the atoms' spin on three Ta, it has 6 O at 1.96 to 2.13 Å, where Al had 6 O at 1.88 to 1.96 Å. At a charge of −2, it has 6 O at 1.98 to 2.17 Å, where Al had 6 O at 1.88 to 1.96 Å, and lies 0.3 Å off the site.", "These energies put the crystal 14 meV per atom above its competing phases of other formulas, which is within the functional's error, so it is taken as level with them, which narrows the chemical potentials' range or fixes them.", "At a charge of +1 the defect can capture a hole from the valence-band top, which frees 3.41 eV. The energy that the atoms then give to phonons is too sensitive to the small forces that were left on the initial structure, so it isn't given, and nor is what follows from it. Any error in HSE06's gap passes into these energies. Transitions within Ta's own d or f shells weren't calculated. The hole is taken from its band's edge, though by this method it first traps itself in this crystal, by 0.43 eV, which would lower the zero-phonon line by as much.", "Where Ta has a partly filled d or f shell, its levels are less sure, since r²SCAN misplaces such a shell. That near the conduction-band bottom, and at so high a charge, (−1/−2) may not lie in the gap at all, given the error of the correction for the cell's size.", "O₂ is taken as no richer than at 1000 K and 1 bar, and all else is at 0 K. With the Fermi level less than 3.30 eV above the valence-band top, or less than 0.08 eV below the conduction-band bottom, its energy is below zero, so it would form until it had pushed the Fermi level back.", "The level (−1/−2) lies inside r²SCAN's own conduction band, and would leave the gap if it moved with that edge to HSE06's. By this method, the last electron at a charge of −1 and −2 is bound hardly more deeply, if at all, than one that traps itself in the perfect crystal, which gains 0.26 eV with its self-interaction avoided. So it may belong or pass to the host, and those charges may not be stable. The charges +1 and −1 are stable by 0.09 eV at most, which is within this method's error, so they may not all be stable. Each charge's spin was chosen at a k-point that splits degenerate levels, and in PBEsol unless another came close there, so a higher one may be the true one. Only the nearest neighbours are listed, so longer bonds may be left out. In such a compound of Ta, HSE06's gap may be too wide as well as too narrow, and the levels' depths err with it. The edges' error also passes into the formation energies of charged states, and of those with a shallow or localised carrier.", "The remaining notes are on the crystal's structure and ground state.", "The crystal lies 42 meV per atom above another structure of this formula, a measured one (COD 9004254) in space group Pbcn."]}, "run_times": {"this_property": ["Our DFT code, r²SCAN single point (12 atoms, 72 k-points): 15 s on 4 vCPUs (Intel Xeon).", "Our DFT code, HSE06 single point (12 atoms, 45 k-points): 11 s on 16 vCPUs (AMD EPYC).", "Our DFT code, r²SCAN single point with band energies (12 atoms, 192 k-points, bands at 4 k-points): 7 s on 4 vCPUs (Intel Xeon).", "Our DFT code, r²SCAN DFPT Γ-point phonons, permittivity and Born charges with their ground state (12 atoms, 72 k-points, further k-points of its own for the field's response): 22 s on 16 vCPUs (AMD EPYC).", "pydefect, finite-size charge corrections, 19 runs: 2 to 3 s each on 4 vCPUs (AMD EPYC), summing to 39 s.", "Our DFT code, r²SCAN single point, 6 runs (96 atoms, 1 k-point): from 19 s to 68 s (spin-polarised, charged cell) on 4 vCPUs (Intel Xeon), summing to 4.1 min.", "Its runs, timed or not, include those on the perfect crystal, and any on an element, but not those behind its hull of competing phases."]}}